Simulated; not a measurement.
{"formula": "La3Au4Si4", "space_group": "Immm", "property": "Mössbauer parameters", "of": {"nucleus": "197Au"}, "method": {"name": "r²SCAN", "program": "dft", "known_error": "Those of linear gold(I) were 11 to 38% too small, and those of square-planar gold(III) up to 1.9 mm/s off, most of all where the measured one is near zero."}, "notes": ["Spin–orbit coupling is left out, which can move the gradients at and beside Au. In our tests it moved some heavy elements' by next to nothing, and Bi's in Bi₂Se₃ by over half.", "The line was fitted to shifts from −1.47 to +2.45 mm/s, so one outside that range may be further off."], "caution": "The crystal's structure or ground state is in some doubt; see the notes after the results.", "values": {"sites": {"Au": {"isomer_shift_mm_per_s": null, "quadrupole_splitting_mm_per_s": -1.44, "Vzz_1e21_V_per_m2": -12.6, "asymmetry": 0.71, "Vzz_axis": "at 30° to its shortest bond (to Si)"}}}, "structure": {"cell": {"a": 4.497, "b": 7.07, "c": 14.667}, "sites": [["La", "2a", 0, 0, 0], ["La", "4j", 0.5, 0, 0.3688], ["Au", "8l", 0, 0.3044, 0.3387], ["Si", "4h", 0, 0.1716, 0.5], ["Si", "4i", 0, 0, 0.2163]], "relaxed_in": "r²SCAN", "starting_structure": "a guess, made by putting other elements into a structure that a learned potential had relaxed, and scaling its cell"}, "ground_state": {"method": "r²SCAN", "program": "dft", "energy_above_hull_meV_per_atom": 106, "magnetic_order": "none"}, "notes_on_the_results": {"notes": ["The parameters are for atoms at rest. Velocities are for the γ ray of 77.3 keV. The splitting has the sign of eQVzz, for the ground level's tabulated quadrupole moment Q of +547 mb (Stone, IAEA, INDC(NDS)-0833, 2021).", "At Au the isomer shift comes out as +2.70 mm/s.", "By Löwdin's projections in the DFT code, Au's d orbitals hold 9.57 electrons, and dxy + dx²−y² − (dxz + dyz)/2 − dz² is +0.03, with z along the axis of Vzz. These counts move charge from anions to cations, so they compare only between sites with like neighbours, and to about 0.03 electron. A positive imbalance makes Vzz more positive, but uneven p orbitals, which aren't counted, often outweigh it.", "The isomer shift is against a source in Pt, from the density at the nucleus by a straight line that is fitted to the measured shifts of 12 sites. It misses those by nearly a fifth of their range, so the shift isn't given as a value.", "The remaining notes are on the crystal's structure and ground state.", "The crystal lies 106 meV per atom above another structure of this formula, one from OQMD in space group Immm too but with its atoms arranged differently."]}, "run_times": {"this_property": ["r²SCAN single point with electric field gradients (11 atoms, 960 k-points): 2.7 min on 4 vCPUs (Intel Xeon).", "r²SCAN single point with electric field gradients on a coarser k-mesh as a check (11 atoms, 432 k-points): 38 s on 4 vCPUs (Intel Xeon).", "r²SCAN single point (11 atoms, 432 k-points): 11 s on 16 vCPUs (AMD EPYC).", "Together these used 16 vCPU-minutes."]}}